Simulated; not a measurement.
{"formula": "K2Pt(NO2)4Cl2", "space_group": "P2_1/c", "property": "relaxed structure and formation energy", "method": {"name": "r²SCAN", "program": "dft", "known_error": "On oxides and halides in our tests, it missed measured formation enthalpies by 0.07 eV per atom and volumes by 1% on average. Its competing phases and elements may have used one too. Put on one zero, their energies agreed within 0.13 meV per atom in nine of ten, but about one magnetic run in fifty ended in another state."}, "notes": ["DFT took every step of the relaxation. No distortion of lower symmetry was looked for, except any that an order of spins or orbitals brings, so the crystal may be unstable against one.", "The values with spin–orbit coupling rest on a further run, with no atom moved. All the others leave it out.", "The hull is built from a list of measured and predicted phases of these elements, in the same method. Most of those were relaxed by a learned potential and then loosely by DFT, which in a few left the potential's cell as it was.", "In our tests the cohesive energies of 22 transition metals missed by 0.4 eV per atom on average, and a compound carries its elements' errors in proportion.", "A label such as N1 counts that element's sites, in the structure's order.", "A real form can lie above another if it is made at high pressure or temperature. DFT can also misrank two forms, as r²SCAN puts rutile above anatase, and hcp Co above bcc.", "In our tests on compounds of Rh, Ir, Pd, Pt or Au with oxygen or a halogen, the gap in r²SCAN was typically 30 to 50% narrower than HSE06's, which may itself be too wide."], "caution": "Some of these results are doubtful; see the notes after them.", "structure": {"cell": {"a": 7.66, "b": 9.706, "c": 8.693, "beta": 117.67}, "sites": [["K", "4e", 0.3505, 0.0203, 0.7095], ["Pt", "2a", 0, 0, 0], ["N", "4e", 0.1316, -0.0022, 0.2702], ["N", "4e", 0.2006, 0.657, 0.5239], ["Cl", "4e", 0.2318, 0.1643, 0.0168], ["O", "4e", 0.0289, 0.4938, 0.843], ["O", "4e", 0.2026, 0.7412, 0.1066], ["O", "4e", 0.3116, -0.0112, 0.3515], ["O", "4e", 0.3165, 0.64, 0.4649]], "relaxed_in": "r²SCAN", "before_relaxation": {"source": "a measured one from the Crystallography Open Database", "space_group": "P2_1/c", "cell": {"a": 7.4, "b": 9.47, "c": 9.42, "beta": 118.68}, "sites": [["K", "4e", 0.319, 0.042, 0.658], ["Pt", "2a", 0, 0, 0], ["N", "4e", 0.138, 0.028, 0.253], ["N", "4e", 0.146, 0.697, 0.535], ["Cl", "4e", 0.284, 0.113, 0], ["O", "4e", 0.05, 0.515, 0.829], ["O", "4e", 0.061, 0.694, 0.047], ["O", "4e", 0.31, 0.087, 0.329], ["O", "4e", 0.321, 0.705, 0.547]]}}, "values": {"formation_energy_eV_per_atom": -0.76, "energy_above_hull_meV_per_atom": 29, "cohesive_energy_eV_per_atom": 3.81, "band_gap_eV": 2.28, "gap_is_direct": true, "least_direct_gap_eV": 2.28, "density_g_per_cm3": 3.06, "volume_Å3_per_atom": 16.84, "magnetic_order": "none", "formation_energy_with_spin_orbit_eV_per_atom": -0.761, "band_gap_with_spin_orbit_eV": 2.31, "least_direct_gap_with_spin_orbit_eV": 2.31, "dimensions_of_bonding": 3, "is_polar": false, "nearest_neighbours_Å": {"N–O": 1.22, "Pt–N": 2.08, "Pt–Cl": 2.34, "K–O": 2.74}, "neighbours": {"K": "7 O at 2.74 to 3.03 Å and 3 Cl (1 at 3.40, 1 at 3.47 and 1 at 3.49 Å)", "Pt": "4 N (2 at 2.08 and 2 at 2.10 Å) and 2 Cl at 2.34 Å [PtN₄Cl₂ octahedron, angles 86 to 94°]", "N1 and N2": "2 O at 1.22 to 1.23 Å (122 to 123° apart) and 1 Pt at 2.08 to 2.10 Å", "Cl": "1 Pt at 2.34 Å and 3 K (1 at 3.40, 1 at 3.47 and 1 at 3.49 Å)", "O1, O3 and O4": "1 N at 1.22 to 1.23 Å and 2 K at 2.74 to 3.03 Å", "O2": "1 N at 1.22 Å and 1 K at 2.75 Å"}, "shortest_distances_of_other_pairs_Å": {"K–N": 3.39}, "lowest_mixture_of_other_formulas": [{"formula": "KNO3", "space_group": "Pnma", "share_of_atoms": 0.392, "formation_energy_eV_per_atom": -1.059, "structure_is_from": "the Materials Project"}, {"formula": "N2O4", "space_group": "Im-3", "share_of_atoms": 0.235, "formation_energy_eV_per_atom": -0.176, "structure_is_from": "the Materials Project"}, {"formula": "K2PtCl6", "space_group": "Fm-3m", "share_of_atoms": 0.176, "formation_energy_eV_per_atom": -1.46, "structure_is_from": "the Materials Project"}, {"formula": "PtO2", "space_group": "Pnnm", "share_of_atoms": 0.118, "formation_energy_eV_per_atom": -0.625, "structure_is_from": "the Materials Project"}, {"formula": "N2", "space_group": "Pa-3", "share_of_atoms": 0.078, "formation_energy_eV_per_atom": -0.016, "structure_is_from": "the Materials Project"}], "energy_above_that_mixture_meV_per_atom": 29, "lower_form_from_a_second_start": {"space_group": "P2_1/c", "cell": {"a": 7.28, "b": 9.251, "c": 9.421, "beta": 118.56}, "sites": [["K", "4e", 0.3279, 0.0436, 0.6617], ["Pt", "2a", 0, 0, 0], ["N", "4e", 0.1149, 0.0355, 0.2479], ["N", "4e", 0.1491, 0.7003, 0.5349], ["Cl", "4e", 0.2895, 0.1177, 0.0093], ["O", "4e", -0.0086, 0.4235, 0.7926], ["O", "4e", 0.0509, 0.7015, -0.0571], ["O", "4e", 0.3005, 0.0172, 0.342], ["O", "4e", 0.328, 0.7166, 0.6442]]}}, "measured": ["The calculation began from the structure of COD 1529670 (Doklady Akademii Nauk SSSR 88, 975, 1953).", "Measured: volume 17.03 Å³/atom (diffraction)."], "notes_on_the_results": {"notes": ["The crystal's relaxation moved far from the starting structure.", "Its cell's c ends 8% shorter than in the measured structure from which it began, which is beyond the usual error.", "Started from a learned potential's guess instead, DFT relaxes the crystal into another form, with space group P2_1/c and 16.39 Å³ per atom, which is 17 meV per atom lower.", "Neighbours in that form: K has 8 O at 2.78 to 3.17 Å and 3 Cl (1 at 3.37, 1 at 3.40 and 1 at 3.49 Å). Pt has 4 N (2 at 2.09 and 2 at 2.10 Å) and 2 Cl at 2.34 Å [PtN₄Cl₂ octahedron, angles 86 to 94°]. N1 and N2 have 2 O at 1.22 Å (122° apart) and 1 Pt at 2.09 to 2.10 Å. Cl has 1 Pt at 2.34 Å and 3 K (1 at 3.37, 1 at 3.40 and 1 at 3.49 Å). O1 has 1 N at 1.22 Å and 2 K at 2.79 and 3.17 Å. O2, O3 and O4 have 1 N at 1.22 Å and 2 K at 2.78 to 3.08 Å. The shortest K–N distance is 3.42 Å.", "The other values and the later notes are of the crystal, and not of that form.", "The formation energy is relative to bcc K, fcc Pt, N₂ molecules, Cl₂ molecules and O₂ molecules.", "Another structure of this formula, one from the Materials Project in space group P2_1/c too but with its atoms arranged differently, lies 17 meV per atom below the crystal. That structure has a formation energy of −0.778 eV per atom and 16.4 Å³ per atom, and is listed with 34 atoms in its primitive cell. On its own mesh of k-points, that structure's gap is 2.5 eV in r²SCAN.", "No moments survive from a start with parallel spins.", "The band gap is direct, at Γ."]}, "run_times": {"relaxation_and_ground_state": ["The learned potential PET-MAD, first guess at the structure, which DFT may not use (34 atoms): 32 s on 4 vCPUs (AMD EPYC).", "r²SCAN single point, 4 runs (34 atoms): from 11 s (20 k-points, spin-polarised) to 21 s (90 k-points) on 16 vCPUs (AMD EPYC), summing to 58 s.", "r²SCAN single point (34 atoms, 12 k-points): 20 s on 4 vCPUs (AMD EPYC).", "r²SCAN relaxation, 4 runs (34 atoms): from 8 s (12 k-points, 2 steps) to 25 s (16 k-points, 11 steps) on 16 vCPUs (AMD EPYC), summing to 58 s.", "r²SCAN single point with band energies, 2 runs (34 atoms, 20 k-points): 9 s (bands at 5 k-points) and 16 s (bands at 68 k-points) on 16 vCPUs (AMD EPYC).", "r²SCAN+SOC single point with band energies (34 atoms, 12 k-points, bands at 13 k-points): 29 s on 16 vCPUs (AMD EPYC).", "Together these used 49 vCPU-minutes."]}}